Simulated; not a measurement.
{"formula": "GaMo4S8", "space_group": "F-43m", "property": "relaxed structure and ground state", "method": {"name": "r²SCAN-L", "program": "VASP 6.6.1", "in_general": "The crystal is relaxed with density functional theory in VASP, a plane-wave PAW code, using r²SCAN-L, a meta-GGA functional that takes the density's Laplacian in place of the orbitals' kinetic energy, with spin. DFT starts from a learned potential's guess (PET-MAD or PET-OMat) where that lies near the starting structure, and from the starting structure too where the guess goes far. A few collinear magnetic orders are tried wherever a moment survives, and the relaxation keeps the starting symmetry unless such an order lowers it. All this is at 0 K, for perfectly ordered crystals, without zero-point energy, spin–orbit coupling, a Hubbard U or long-range dispersion forces. VASP gives the energies, forces and stresses, and our own optimiser moves the atoms and the cell, with the stress corrected for the finite cutoff. With moments it converges badly in VASP at these settings. In our tests on 16 small magnets a tenth of its runs failed, and only four crystals had a result after four or more hours on 16 CPUs. Four elements that it doesn't take here converged in it to energies that seem too low by over 0.1 eV per atom, and a compound could do the same.", "caveats": ["In our tests this functional took one or more elements, which it isn't run on, to energies that seem too low by over 0.1 eV per atom. A compound could do the same."]}, "caution": "Some of these results are doubtful; see the notes after them.", "structure": {"cell": {"a": 9.803}, "sites": [["Ga", "4a", 0, 0, 0], ["Mo", "16e", 0.3982, 0.3982, 0.3982], ["S", "16e", 0.1351, 0.1351, 0.1351], ["S", "16e", 0.6335, 0.6335, 0.6335]], "relaxed_in": "r²SCAN-L", "starting_structure": "a measured one from the Crystallography Open Database", "before_relaxation": {"space_group": "F-43m", "cell": {"a": 9.74}, "sites": [["Ga", "4a", 0, 0, 0], ["Mo", "16e", 0.3974, 0.3974, 0.3974], ["S", "16e", 0.135, 0.135, 0.135], ["S", "16e", 0.6343, 0.6343, 0.6343]]}}, "values": {"volume_Å3_per_atom": 18.12, "density_g_per_cm3": 5.01, "formation_energy_eV_per_atom": -0.907, "band_gap_eV": 0.3, "least_direct_gap_eV": 0.39, "magnetic_order": "ferromagnetic", "net_spin_moment_μB_per_formula_unit": 1.0, "largest_atomic_spin_moment_μB": 0.17}, "measured": ["Measured at an unlisted temperature: a = 9.740 Å (Journal of Solid State Chemistry, 1984; COD 1008242). The relaxed volume is 1.9% larger. In the measured cell, the relaxed fractional coordinates put every atom within 0.02 Å of its measured place."], "notes_on_the_results": {"notes": ["Relaxed GaMo₄S₈: space group F-43m, 13 atoms in the primitive cell, 18.12 Å³ per atom, 5.01 g/cm³", "Neighbours: Ga has 4 S at 2.29 Å [GaS₄ tetrahedron]. Mo has 6 S (3 at 2.35 and 3 at 2.62 Å) and 3 Mo at 2.82 Å [MoS₆ octahedron, uneven bonds, angles 75 to 104°]. S1 has 1 Ga at 2.29 Å and 3 Mo at 2.62 Å. S2 has 3 Mo at 2.35 Å.", "Formation energy: −0.907 eV per atom, from α-Ga (space group Cmce), bcc Mo (space group Im-3m) and orthorhombic S₈ (space group Fddd).", "Magnetism: undecided, since the lowest states are too close to rank with confidence. One has opposed spins and no net moment, and the results here are for another, which is ferromagnetic, with a net moment of 1.00 μB per formula unit (μ₀M = 0.049 T). The moments within atomic spheres, whose radii are about 0.4 of each atom's shortest bond and so grow with it, are Mo 0.17 μB.", "This is the lowest state found from 19 collinear starts. On one structure close to the final one, rougher runs with fewer k-points give the states these energies in meV per Mo, by the share of Mo–Mo pairs that are opposed: parallel, 0; 2/3 at 4.09 Å and 1/3 at 4.13 Å, +1.1; none at 4.09 Å and all at 4.13 Å, +1.5. With each relaxed and with the full k-points, the best other state lies 0.7 meV per Mo higher. In the rougher runs, an opposed order at +1.5 meV per Mo has a gap in r²SCAN-L that is 0.08 eV wider than parallel spins'.", "The starting symmetry leaves electrons in a partly filled degenerate level, so strains that split it were tried too, and led to this state.", "Parallel spins gain 22 meV per Mo on leaving the crystal's symmetry, under which the electrons share a degenerate level's orbitals equally. That comes from filling some of those orbitals rather than others, together with the distortion, and mostly from the filling if the atoms hardly move.", "That distortion strains the crystal by up to 1.2% and shifts atoms by up to 0.05 Å, which is averaged out in the structure above. Before that averaging, 3/4 of Mo has 6 S at 2.34 to 2.62 Å and 1/4 has 6 S (3 at 2.36 and 3 at 2.64 Å).", "Band gap (r²SCAN-L): 0.30 eV, indirect, from X to Γ. Both edges belong to the minority spin. The least direct gap within one spin is 0.39 eV, at a point near k = (0.8, 0.5, 0.2). Here k is in the reciprocal axes of the conventional cell."]}, "run_times": {"this_calculation": ["VASP, r²SCAN-L single point, 15 runs (13 atoms): from 2.3 min (5×5×5 k-mesh, light settings) to 9.2 min (50 k-points, spin-polarised, light settings) on 4 vCPUs, summing to 92 min.", "VASP, r²SCAN-L single point, 14 runs (spin-polarised): from 2.0 min (13 atoms, 5×5×5 k-mesh, light settings) to 22 min (26 atoms, 63 k-points) on 16 vCPUs, summing to 1.8 h.", "The learned potential PET-OMat, finite-difference Hessian to precondition DFT's relaxation, 2 runs (13 atoms): 12 to 15 s each on 4 vCPUs (AMD EPYC).", "VASP, r²SCAN-L relaxation, 2 runs (13 atoms, spin-polarised): 30 min (5×5×5 k-mesh, 4 steps) and 84 min (50 k-points, 9 steps) on 16 vCPUs.", "VASP, r²SCAN-L single point with band energies (13 atoms, 108 k-points, bands at 81 k-points, spin-polarised): 13 min on 16 vCPUs (AMD EPYC).", "Together these used 69 vCPU-hours."]}}